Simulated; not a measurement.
{"formula": "InHfIrO6", "space_group": "P4_2nm", "property": "Bader charges", "method": {"name": "r²SCAN, with Bader's analysis of the density", "program": "our DFT code", "known_error": "In our tests on over 100 crystals, our DFT code's and VASP's mean charges of an element differed by 0.01 e in the median, and by about 0.3 e at most, in perchlorates, where our DFT code's match a calculation with all the electrons."}, "notes": ["A Bader charge is not an oxidation state: in a salt it's usually smaller, and in an alloy it also counts how the atoms share the space.", "Our own script averages the atoms' charges, and gives any maximum of the density on a bond between two like atoms of a non-metal or metalloid to those atoms.", "The values leave out spin–orbit coupling.", "The remaining notes are on the crystal's structure and ground state.", "The magnetic orders were compared without spin–orbit coupling, which is strong on Ir, and can change which is lowest.", "r²SCAN can choose the wrong magnetic order, or give one to a crystal that really has none."], "caution": "The crystal's structure or ground state is in some doubt; see the notes after the results.", "values": {"mean_charges_e": {"In": 2.01, "Hf": 2.74, "Ir": 2.13, "O": -1.15}, "mean_basin_volumes_Å3": {"In": 11.6, "Hf": 10.1, "Ir": 11.4, "O": 12.6}}, "structure": {"cell": {"a": 4.748, "c": 9.675}, "sites": [["In", "2a", 0, 0, 0], ["Hf", "2a", 0, 0, 0.334], ["Ir", "2a", 0, 0, 0.6665], ["O", "4c", 0.1851, 0.1851, 0.5052], ["O", "4c", 0.1928, 0.1928, 0.8207], ["O", "4c", 0.2137, 0.2137, 0.173]], "relaxed_in": "r²SCAN", "starting_structure": "a calculated one from the Alexandria database"}, "ground_state": {"method": "r²SCAN", "program": "our DFT code", "energy_above_hull_meV_per_atom": 71, "magnetic_order": "antiferromagnetic"}, "notes_on_the_results": {"notes": ["The remaining notes are on the crystal's structure and ground state.", "Without a U, the gap in r²SCAN of a compound with moments on an open d shell can be several times too narrow.", "By the formula's charges, its Ir has four 5d electrons, and in an octahedron spin–orbit coupling usually leaves such an ion with no moment (J = 0). So the real crystal may well have no moments on Ir, and no order of them. In our tests K₂OsBr₆ and Ba₂YIrO₆ kept their moments even with the coupling, though both are really non-magnetic (Warzanowski et al., doi:10.1103/PhysRevB.108.125120, 2023; and Hammerath et al., arXiv:1707.06027, 2017)."]}, "run_times": {"this_property": ["Our DFT code, r²SCAN single point with Bader charges (36 atoms, 100 k-points, spin-polarised): 61 s on 16 vCPUs (AMD EPYC)."]}}